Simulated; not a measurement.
{"formula": "NiIn2", "space_group": "Fm-3m", "property": "relaxed structure and formation energy", "method": {"name": "r²SCAN", "program": "dft", "known_error": "On alloys and other crystals with few anions or none in our tests, it missed measured formation enthalpies by 0.05 eV per atom and volumes by 1.5% on average. Its competing phases and elements may have used one too. Put on one zero, their energies agreed within 0.13 meV per atom in nine of ten, but about one magnetic run in fifty ended in another state."}, "notes": ["A learned potential took the relaxation's first steps, and DFT finished it. No distortion of lower symmetry was looked for, except any that an order of spins or orbitals brings, so the crystal may be unstable against one.", "The hull is built from a list of measured and predicted phases of these elements, in the same method. Most of those were relaxed by a learned potential and then loosely by DFT, which in a few left the potential's cell as it was.", "In our tests the cohesive energies of 22 transition metals missed by 0.4 eV per atom on average, and a compound carries its elements' errors in proportion.", "The states at the Fermi level are averaged over about 0.1 eV.", "The formation energy is relative to ferromagnetic fcc Ni and tetragonal In."], "structure": {"cell": {"a": 6.165}, "sites": [["Ni", "4a", 0, 0, 0], ["In", "8c", 0.25, 0.25, 0.25]], "relaxed_in": "r²SCAN", "before_relaxation": {"source": "a calculated one from the Alexandria database", "space_group": "Fm-3m", "cell": {"a": 6.242}, "sites": [["Ni", "4a", 0, 0, 0], ["In", "8c", 0.25, 0.25, 0.25]]}}, "values": {"formation_energy_eV_per_atom": -0.186, "energy_above_hull_meV_per_atom": 11, "cohesive_energy_eV_per_atom": 3.34, "band_gap_eV": 0.0, "states_at_fermi_level_per_eV_per_atom": 0.43, "unenhanced_sommerfeld_coefficient_mJ_per_K2_per_mol_of_atoms": 1.01, "density_g_per_cm3": 8.18, "volume_Å3_per_atom": 19.52, "magnetic_order": "none", "dimensions_of_bonding": 3, "is_polar": false, "nearest_neighbours_Å": {"Ni–In": 2.67}, "neighbours": {"Ni": "8 In at 2.67 Å [cube]", "In": "4 Ni at 2.67 Å and 6 In at 3.08 Å"}, "lowest_mixture_of_other_formulas": [{"formula": "Ni3In7", "space_group": "Im-3m", "share_of_atoms": 0.667, "formation_energy_eV_per_atom": -0.183, "structure_is_from": "the Materials Project"}, {"formula": "Ni2In3", "space_group": "P-3m1", "share_of_atoms": 0.333, "formation_energy_eV_per_atom": -0.223, "structure_is_from": "the Materials Project"}], "energy_above_that_mixture_meV_per_atom": 11}, "notes_on_the_results": {"notes": ["Another structure of this formula, one built by analogy in space group Fddd, lies 23 meV per atom above the crystal.", "The relaxed crystal is itself among the listed phases, one built by analogy with a form of PtIn₂.", "No lower state came from starting with parallel spins."]}, "run_times": {"relaxation_and_ground_state": ["The learned potential PET-OMat, first guess at the structure, which DFT may not use (3 atoms): 7 s on 4 vCPUs (AMD EPYC).", "r²SCAN single point, 4 runs (3 atoms): from 5 s (6×6×6 k-mesh, spin-polarised) to 6 s (8×8×8 k-mesh, light settings) on 4 vCPUs (AMD EPYC), summing to 21 s.", "r²SCAN relaxation, 2 runs (3 atoms, 4 steps): 6 s (9×9×9 k-mesh) and 10 s (15×15×15 k-mesh) on 4 vCPUs (AMD EPYC).", "r²SCAN single point with band energies (3 atoms, 9×9×9 k-mesh, bands at 132 k-points): 5 s on 4 vCPUs (AMD EPYC).", "Together these used 3.3 vCPU-minutes."]}}